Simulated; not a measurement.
{"material": "amorphous Hf₀.₆Ta₀.₄O₁.₃₄N₀.₅₇ on Si", "family": "amorphous insulators on silicon, germanium and other cubic channels", "design": {"channel": "Si", "host": "Hf", "guest": "Ta", "share": 0.4, "nitrogen": 0.3}, "what": "one periodic stack of amorphous Hf₀.₆Ta₀.₄O₁.₃₄N₀.₅₇ and Si(001), with two interfaces", "formula": "Hf24Ta16N28O62Si88", "method": "A stack is periodic, with two abrupt interfaces on Si(001), and has no native oxide, interlayer, hydrogen or fixed charge. The insulator has just enough extra anions to take the electrons of the faces' cut bonds. The insulator was melted and quenched between the faces by the learned potential PET-MAD, with every mass set to 25 u, under restraints that keep the channel whole, its back bonds free of anions, the anions apart and the film unpolarised. Then r²SCAN relaxed it for up to about eight steps at one k-point, with the channel's inner planes held, and lined up the two sides by the potentials at their atoms. The insulator's edges are medians over 6 cells of the glass alone, which PET-MAD quenched and r²SCAN relaxed. They are from PBE0 with 1/ε∞ of exact exchange, in one snapshot of PET-MAD's zero-point and 300 K vibrations. The channel's edges are HSE06's at r²SCAN's lattice, with the valence edge raised as spin–orbit coupling raises r²SCAN's. The code is our DFT code, but for the channel's lattice and spin–orbit shift and the glass's ε∞, which are VASP's.", "check_against_measurements": {"summary": "This method failed its check, against internal photoemission from one group on 12 channels and photoemission from seven groups on silicon. Between channels, a change in the insulator's conduction edge over the channel's valence edge was 0.68 eV off (root mean square), where 0.5 was allowed and predicting no change gives 0.70. A change of insulator was 0.69 eV off for electrons, against 0.64, and 0.87 for holes, against 0.92. Without silica, both were about twice as far off as predicting no change. Against internal photoemission, the conduction edges of insulators other than silica lay 0.5 eV too low on silicon, on average, and 0.5 eV too high on germanium. Barriers for holes were 0.7 eV too high on average, and Al₂O₃'s and HfO₂'s on silicon 0.9 to 2.3 eV too high. Nine of the alloy channels weren't compared, SiGe among them. The channel's gap, which the barrier for electrons subtracts, is unchecked, as are the density, the permittivity and the bonds.", "properties": {}}, "caveats": ["The potential feels no long-range field, and it sets where the ions near the interface end up, and so the interface's dipole. Melting eight pairs again in r²SCAN moved their mean barriers by up to 0.7 eV, and the standard errors leave that out.", "A stack has a gap if r²SCAN gives it over 0.3 eV at its one k-point. The others are averaged in, and the mean is unsound if they are the majority.", "By our own rule, a cell is partly crystallised if its cations' strongest Bragg peak is over half a perfect crystal's. Glassy ones have 0.15 to 0.4 of it, and some lie between.", "The hybrid's gaps of these glasses can miss those of real films by about 2 eV either way. Silica's is 9.9 eV against a measured 8.9 (Afanas'ev and Stesmans, 2000)."], "against_photoemission": "This very pair wasn't compared. In the check's HfO₂ on Si, the insulator's conduction edge over the channel's valence edge is 0.65 eV below the median of 3 series of measurements (whose values span 0.1 eV), and the barrier for holes is 1.12 eV above the median of 6 series of measurements (whose values span 0.6 eV). In the check's Hf₀.₇Si₀.₃O₂ on Si, the insulator's conduction edge over the channel's valence edge is 0.37 eV below the median of 2 series of measurements (whose values span 0.5 eV), and the barrier for holes is 1.20 eV above the median of 2 series of measurements (whose values span 0.6 eV). In the check's Hf₀.₉Si₀.₁O₂ on Si, the insulator's conduction edge over the channel's valence edge is 0.25 eV below one group's measured value, and the barrier for holes is 0.63 eV above one group's measured value. Nitrogen moves the valence edge, and this design may miss by another amount.", "this_stack": {"electron_barrier_ev": 0.404, "hole_barrier_ev": 2.587, "r2scan_gap_at_one_k_point_ev": 0.901}, "mean_of_all_stacks": {"electron_barrier_ev": 0.429, "hole_barrier_ev": 2.562, "percent_with_a_gap": 100.0}, "partly_crystallised": false, "strongest_bragg_peak_of_the_cations": 0.23, "mean_atom_of_the_channel_faces": {"bonds_to_insulator_anions": 1.938, "bonds_to_insulator_cations": 0.062, "bonds_along_the_face": 0.0, "share_with_under_four_bonds": 0.125}, "largest_force_left_ev_angstrom": 0.545, "quench_ps": 13.8, "structure_from_learned_potential": {"lattice_angstrom": [[10.88, 0.0, 0.0], [0.0, 10.88, 0.0], [0.0, 0.0, 30.146]], "sites_fractional": [["Si", 0.97, 0.9908, 0.4443], ["Si", 0.2794, 0.2856, 0.4541], ["Si", 0.9474, 0.4439, 0.4665], ["Si", 0.2364, 0.7459, 0.4468], ["Si", 0.5491, 0.0283, 0.4593], ["Si", 0.7468, 0.2517, 0.4485], ["Si", 0.4705, 0.5176, 0.4578], ["Si", 0.7688, 0.7799, 0.4504], ["Si", 0.113, 0.3746, 0.4128], ["Si", 0.3894, 0.1313, 0.4134], ["Si", 0.122, 0.8834, 0.4049], ["Si", 0.3711, 0.6322, 0.4034], ["Si", 0.6157, 0.3899, 0.4108], ["Si", 0.8665, 0.1315, 0.4005], ["Si", 0.6294, 0.8861, 0.4056], ["Si", 0.8733, 0.6137, 0.4143], ["Si", 0.0042, 0.2529, 0.361], ["Si", 0.2588, 0.0074, 0.3638], ["Si", 0.997, 0.7424, 0.3638], ["Si", 0.2417, 0.4968, 0.363], ["Si", 0.5021, 0.2556, 0.3632], ["Si", 0.7494, 0.0007, 0.3577], ["Si", 0.5026, 0.7562, 0.3612], ["Si", 0.7487, 0.5025, 0.3637], ["Si", 0.125, 0.125, 0.3158], ["Si", 0.375, 0.375, 0.3158], ["Si", 0.125, 0.625, 0.3158], ["Si", 0.375, 0.875, 0.3158], ["Si", 0.625, 0.125, 0.3158], ["Si", 0.875, 0.375, 0.3158], ["Si", 0.625, 0.625, 0.3158], ["Si", 0.875, 0.875, 0.3158], ["Si", 0.0, 0.0, 0.2707], ["Si", 0.25, 0.25, 0.2707], ["Si", 0.0, 0.5, 0.2707], ["Si", 0.25, 0.75, 0.2707], ["Si", 0.5, 0.0, 0.2707], ["Si", 0.75, 0.25, 0.2707], ["Si", 0.5, 0.5, 0.2707], ["Si", 0.75, 0.75, 0.2707], ["Si", 0.125, 0.375, 0.2256], ["Si", 0.375, 0.125, 0.2256], ["Si", 0.125, 0.875, 0.2256], ["Si", 0.375, 0.625, 0.2256], ["Si", 0.625, 0.375, 0.2256], ["Si", 0.875, 0.125, 0.2256], ["Si", 0.625, 0.875, 0.2256], ["Si", 0.875, 0.625, 0.2256], ["Si", 0.0, 0.25, 0.1805], ["Si", 0.25, 0.0, 0.1805], ["Si", 0.0, 0.75, 0.1805], ["Si", 0.25, 0.5, 0.1805], ["Si", 0.5, 0.25, 0.1805], ["Si", 0.75, 0.0, 0.1805], ["Si", 0.5, 0.75, 0.1805], ["Si", 0.75, 0.5, 0.1805], ["Si", 0.125, 0.125, 0.1353], ["Si", 0.375, 0.375, 0.1353], ["Si", 0.125, 0.625, 0.1353], ["Si", 0.375, 0.875, 0.1353], ["Si", 0.625, 0.125, 0.1353], ["Si", 0.875, 0.375, 0.1353], ["Si", 0.625, 0.625, 0.1353], ["Si", 0.875, 0.875, 0.1353], ["Si", 0.0063, 0.9963, 0.0906], ["Si", 0.2536, 0.2448, 0.0909], ["Si", 0.0009, 0.5062, 0.0884], ["Si", 0.2515, 0.7447, 0.0878], ["Si", 0.5052, 0.9973, 0.0903], ["Si", 0.7512, 0.2461, 0.091], ["Si", 0.5024, 0.5, 0.0901], ["Si", 0.7547, 0.7462, 0.0863], ["Si", 0.1352, 0.3779, 0.0485], ["Si", 0.3818, 0.1213, 0.0455], ["Si", 0.1297, 0.8764, 0.0426], ["Si", 0.3802, 0.6177, 0.042], ["Si", 0.6291, 0.3734, 0.0465], ["Si", 0.882, 0.1229, 0.0476], ["Si", 0.6292, 0.8788, 0.0426], ["Si", 0.8864, 0.629, 0.0361], ["Si", 0.9897, 0.2727, 0.0073], ["Si", 0.2776, 0.9833, 0.9991], ["Si", 0.9953, 0.7872, 0.9889], ["Si", 0.2783, 0.4635, 0.9981], ["Si", 0.4886, 0.2633, 0.002], ["Si", 0.7795, 0.9878, 0.9994], ["Si", 0.483, 0.7703, 0.9998], ["Si", 0.7734, 0.4688, 0.9991], ["O", 0.9893, 0.5961, 0.7357], ["Ta", 0.4711, 0.7594, 0.6882], ["Hf", 0.1689, 0.6528, 0.7072], ["O", 0.5013, 0.9367, 0.4993], ["Hf", 0.8287, 0.4706, 0.6122], ["Hf", 0.7388, 0.484, 0.8862], ["N", 0.656, 0.0897, 0.592], ["N", 0.1644, 0.2621, 0.6708], ["O", 0.3432, 0.0996, 0.7221], ["Hf", 0.9595, 0.7584, 0.8759], ["Ta", 0.1719, 0.1812, 0.9175], ["O", 0.8682, 0.9184, 0.8519], ["O", 0.3353, 0.2015, 0.8826], ["O", 0.865, 0.8805, 0.5934], ["O", 0.4578, 0.973, 0.7774], ["N", 0.2992, 0.7936, 0.6816], ["N", 0.7085, 0.4618, 0.8158], ["O", 0.913, 0.6355, 0.6247], ["O", 0.5415, 0.7236, 0.9532], ["Ta", 0.5066, 0.743, 0.8905], ["Hf", 0.0307, 0.9638, 0.804], ["O", 0.3243, 0.724, 0.9037], ["Ta", 0.9571, 0.802, 0.641], ["Hf", 0.1118, 0.6356, 0.5407], ["O", 0.9725, 0.7366, 0.8024], ["N", 0.2244, 0.7132, 0.499], ["N", 0.6571, 0.1409, 0.4817], ["O", 0.0711, 0.1166, 0.8753], ["O", 0.956, 0.7268, 0.5338], ["N", 0.2128, 0.974, 0.5496], ["Ta", 0.5383, 0.0514, 0.7236], ["N", 0.5875, 0.8833, 0.8738], ["O", 0.3978, 0.4765, 0.8954], ["N", 0.674, 0.3342, 0.7432], ["Hf", 0.0132, 0.1385, 0.6474], ["N", 0.2978, 0.0359, 0.6404], ["Ta", 0.6388, 0.285, 0.8085], ["O", 0.8926, 0.9428, 0.7593], ["O", 0.6954, 0.401, 0.6532], ["O", 0.7045, 0.4838, 0.9519], ["Hf", 0.8528, 0.1326, 0.7455], ["O", 0.0694, 0.9621, 0.639], ["O", 0.4947, 0.608, 0.5012], ["O", 0.3296, 0.9354, 0.8466], ["Hf", 0.0971, 0.5797, 0.7972], ["O", 0.9906, 0.4217, 0.8046], ["O", 0.996, 0.3957, 0.6208], ["Hf", 0.5534, 0.4219, 0.7032], ["O", 0.1296, 0.3502, 0.8872], ["O", 0.2173, 0.4744, 0.5676], ["N", 0.243, 0.2299, 0.5085], ["O", 0.0977, 0.6247, 0.8623], ["O", 0.4848, 0.503, 0.7648], ["O", 0.8633, 0.6106, 0.8886], ["N", 0.23, 0.6945, 0.769], ["Ta", 0.6923, 0.2137, 0.6411], ["Ta", 0.1281, 0.1122, 0.5328], ["O", 0.8802, 0.3634, 0.9896], ["Hf", 0.3364, 0.0955, 0.8074], ["O", 0.93, 0.3097, 0.7228], ["O", 0.7725, 0.298, 0.5841], ["O", 0.057, 0.0905, 0.7112], ["O", 0.3293, 0.3038, 0.6103], ["Hf", 0.5206, 0.7757, 0.5313], ["Hf", 0.7009, 0.9431, 0.8257], ["O", 0.5253, 0.2964, 0.5495], ["N", 0.208, 0.9525, 0.7726], ["O", 0.0586, 0.1802, 0.5842], ["Hf", 0.2188, 0.5195, 0.8928], ["O", 0.373, 0.8691, 0.9855], ["N", 0.5381, 0.1922, 0.6748], ["O", 0.1996, 0.5226, 0.9577], ["O", 0.2295, 0.2452, 0.789], ["Hf", 0.8618, 0.7516, 0.7446], ["O", 0.5531, 0.2158, 0.9537], ["Hf", 0.8283, 0.438, 0.7607], ["N", 0.3708, 0.4054, 0.4754], ["Hf", 0.7004, 0.9137, 0.6285], ["Hf", 0.1975, 0.9584, 0.7022], ["O", 0.8207, 0.2542, 0.8007], ["Hf", 0.605, 0.6247, 0.7971], ["Ta", 0.7922, 0.7257, 0.5542], ["O", 0.2081, 0.5321, 0.6584], ["O", 0.3895, 0.803, 0.5813], ["Ta", 0.6659, 0.2052, 0.5441], ["N", 0.0563, 0.7874, 0.9369], ["N", 0.8413, 0.3363, 0.4811], ["O", 0.7122, 0.7813, 0.7902], ["O", 0.8727, 0.876, 0.9873], ["N", 0.2326, 0.0318, 0.9469], ["N", 0.6754, 0.0703, 0.7614], ["N", 0.5648, 0.9158, 0.6823], ["Hf", 0.9811, 0.2701, 0.8433], ["O", 0.1307, 0.7494, 0.6015], ["O", 0.4788, 0.75, 0.7497], ["Ta", 0.1686, 0.3989, 0.6258], ["O", 0.1817, 0.4486, 0.7452], ["O", 0.0162, 0.0625, 0.4893], ["O", 0.6165, 0.6197, 0.8682], ["O", 0.7403, 0.5973, 0.742], ["N", 0.8202, 0.8243, 0.6781], ["O", 0.7623, 0.5539, 0.5607], ["Ta", 0.2503, 0.8849, 0.6005], ["Ta", 0.3462, 0.3901, 0.7769], ["N", 0.6377, 0.7853, 0.5878], ["N", 0.8251, 0.1317, 0.6683], ["O", 0.0647, 0.2221, 0.9641], ["O", 0.0597, 0.8022, 0.6995], ["N", 0.0106, 0.147, 0.7911], ["O", 0.6764, 0.1236, 0.8493], ["N", 0.5988, 0.329, 0.8793], ["O", 0.2646, 0.4831, 0.8229], ["O", 0.8768, 0.8832, 0.4595], ["O", 0.7516, 0.0616, 0.9538], ["O", 0.4408, 0.7092, 0.8277], ["Hf", 0.1022, 0.2708, 0.7397], ["O", 0.8458, 0.3026, 0.8904], ["Ta", 0.445, 0.3194, 0.9096], ["Ta", 0.3431, 0.1894, 0.6631], ["Hf", 0.7074, 0.1884, 0.9094], ["O", 0.0257, 0.4985, 0.5078], ["O", 0.5203, 0.5981, 0.6756], ["O", 0.1064, 0.8726, 0.8562], ["Ta", 0.3417, 0.8202, 0.7906], ["Hf", 0.2142, 0.8675, 0.9078], ["N", 0.46, 0.2532, 0.7983], ["Hf", 0.3481, 0.3567, 0.5406], ["N", 0.3763, 0.3504, 0.9745], ["N", 0.7041, 0.7588, 0.5017], ["O", 0.3835, 0.3505, 0.7115]]}, "structure_after_r2scan": {"lattice_angstrom": [[10.88, 0.0, 0.0], [0.0, 10.88, 0.0], [0.0, 0.0, 30.146]], "sites_fractional": [["Si", 0.9644, 0.9879, 0.4446], ["Si", 0.2806, 0.2757, 0.4521], ["Si", 0.9312, 0.4176, 0.4711], ["Si", 0.2238, 0.7288, 0.4442], ["Si", 0.5397, 0.0158, 0.4557], ["Si", 0.7331, 0.2382, 0.4442], ["Si", 0.4675, 0.5095, 0.4557], ["Si", 0.7686, 0.7743, 0.4498], ["Si", 0.1048, 0.3617, 0.4159], ["Si", 0.3864, 0.1246, 0.4107], ["Si", 0.1193, 0.8825, 0.4064], ["Si", 0.3692, 0.6266, 0.4022], ["Si", 0.6126, 0.387, 0.409], ["Si", 0.8641, 0.1254, 0.399], ["Si", 0.6279, 0.8776, 0.4045], ["Si", 0.8683, 0.6025, 0.4172], ["Si", 0.0014, 0.2492, 0.3604], ["Si", 0.255, 0.0032, 0.363], ["Si", 0.9962, 0.7369, 0.3655], ["Si", 0.2351, 0.492, 0.3636], ["Si", 0.5, 0.2524, 0.3619], ["Si", 0.7455, 0.9957, 0.3569], ["Si", 0.4999, 0.752, 0.3603], ["Si", 0.7475, 0.5001, 0.3629], ["Si", 0.125, 0.125, 0.3158], ["Si", 0.375, 0.375, 0.3158], ["Si", 0.125, 0.625, 0.3158], ["Si", 0.375, 0.875, 0.3158], ["Si", 0.625, 0.125, 0.3158], ["Si", 0.875, 0.375, 0.3158], ["Si", 0.625, 0.625, 0.3158], ["Si", 0.875, 0.875, 0.3158], ["Si", 0.0, 0.0, 0.2707], ["Si", 0.25, 0.25, 0.2707], ["Si", 0.0, 0.5, 0.2707], ["Si", 0.25, 0.75, 0.2707], ["Si", 0.5, 0.0, 0.2707], ["Si", 0.75, 0.25, 0.2707], ["Si", 0.5, 0.5, 0.2707], ["Si", 0.75, 0.75, 0.2707], ["Si", 0.125, 0.375, 0.2256], ["Si", 0.375, 0.125, 0.2256], ["Si", 0.125, 0.875, 0.2256], ["Si", 0.375, 0.625, 0.2256], ["Si", 0.625, 0.375, 0.2256], ["Si", 0.875, 0.125, 0.2256], ["Si", 0.625, 0.875, 0.2256], ["Si", 0.875, 0.625, 0.2256], ["Si", 0.0, 0.25, 0.1805], ["Si", 0.25, 0.0, 0.1805], ["Si", 0.0, 0.75, 0.1805], ["Si", 0.25, 0.5, 0.1805], ["Si", 0.5, 0.25, 0.1805], ["Si", 0.75, 0.0, 0.1805], ["Si", 0.5, 0.75, 0.1805], ["Si", 0.75, 0.5, 0.1805], ["Si", 0.125, 0.125, 0.1353], ["Si", 0.375, 0.375, 0.1353], ["Si", 0.125, 0.625, 0.1353], ["Si", 0.375, 0.875, 0.1353], ["Si", 0.625, 0.125, 0.1353], ["Si", 0.875, 0.375, 0.1353], ["Si", 0.625, 0.625, 0.1353], ["Si", 0.875, 0.875, 0.1353], ["Si", 0.005, 0.9976, 0.09], ["Si", 0.2518, 0.2463, 0.091], ["Si", 0.9987, 0.5072, 0.0879], ["Si", 0.2498, 0.7478, 0.0883], ["Si", 0.5049, 0.9971, 0.09], ["Si", 0.7534, 0.2455, 0.0919], ["Si", 0.4996, 0.5028, 0.0898], ["Si", 0.7549, 0.7459, 0.0859], ["Si", 0.1326, 0.3786, 0.0481], ["Si", 0.3811, 0.124, 0.0457], ["Si", 0.1286, 0.8766, 0.042], ["Si", 0.3759, 0.625, 0.0414], ["Si", 0.6342, 0.3766, 0.0491], ["Si", 0.8793, 0.1233, 0.0465], ["Si", 0.629, 0.877, 0.0419], ["Si", 0.8834, 0.6292, 0.0337], ["Si", 0.9846, 0.2756, 0.0072], ["Si", 0.2788, 0.9832, 0.0001], ["Si", 0.996, 0.7879, 0.9871], ["Si", 0.2755, 0.4703, 0.9989], ["Si", 0.4951, 0.2693, 0.0064], ["Si", 0.7776, 0.9852, 0.999], ["Si", 0.4837, 0.7713, 0.9977], ["Si", 0.7668, 0.4672, 0.997], ["O", 0.9936, 0.5653, 0.7302], ["Ta", 0.4874, 0.7246, 0.6789], ["Hf", 0.1671, 0.6087, 0.704], ["O", 0.4933, 0.9214, 0.4954], ["Hf", 0.8323, 0.4467, 0.61], ["Hf", 0.7392, 0.4669, 0.8835], ["N", 0.6732, 0.0789, 0.5828], ["N", 0.1731, 0.2348, 0.669], ["O", 0.3532, 0.0633, 0.7164], ["Hf", 0.9703, 0.7346, 0.8753], ["Ta", 0.1581, 0.1731, 0.9177], ["O", 0.8743, 0.8877, 0.8463], ["O", 0.3103, 0.2721, 0.9005], ["O", 0.8697, 0.8537, 0.5897], ["O", 0.466, 0.9344, 0.772], ["N", 0.3184, 0.761, 0.6931], ["N", 0.719, 0.4349, 0.8133], ["O", 0.9291, 0.6088, 0.6203], ["O", 0.5392, 0.7198, 0.9507], ["Ta", 0.5041, 0.7249, 0.8877], ["Hf", 0.0385, 0.9268, 0.7993], ["O", 0.3349, 0.7598, 0.8978], ["Ta", 0.9632, 0.7748, 0.6373], ["Hf", 0.1031, 0.6054, 0.5404], ["O", 0.9769, 0.699, 0.7981], ["N", 0.2039, 0.6708, 0.4933], ["N", 0.6451, 0.1277, 0.4761], ["O", 0.0521, 0.0925, 0.879], ["O", 0.9505, 0.6995, 0.5301], ["N", 0.2105, 0.9559, 0.5396], ["Ta", 0.5465, 0.0186, 0.7188], ["N", 0.5883, 0.8609, 0.8688], ["O", 0.3995, 0.5078, 0.8988], ["N", 0.6664, 0.3054, 0.7419], ["Hf", 0.0182, 0.1141, 0.6452], ["N", 0.2984, 0.0054, 0.6366], ["Ta", 0.6355, 0.2608, 0.8099], ["O", 0.9058, 0.9057, 0.753], ["O", 0.7057, 0.3722, 0.6519], ["O", 0.6921, 0.4715, 0.9494], ["Hf", 0.8581, 0.0932, 0.7412], ["O", 0.0716, 0.9383, 0.6329], ["O", 0.4889, 0.598, 0.5], ["O", 0.2971, 0.0051, 0.8557], ["Hf", 0.0931, 0.5418, 0.7954], ["O", 0.997, 0.3737, 0.7942], ["O", 0.0013, 0.3726, 0.6224], ["Hf", 0.5564, 0.3874, 0.6986], ["O", 0.0923, 0.3272, 0.8788], ["O", 0.2232, 0.447, 0.5645], ["N", 0.2554, 0.2133, 0.5062], ["O", 0.1025, 0.5909, 0.8604], ["O", 0.4856, 0.4708, 0.7619], ["O", 0.8654, 0.5905, 0.8862], ["N", 0.2306, 0.6433, 0.7659], ["Ta", 0.7026, 0.1857, 0.6343], ["Ta", 0.133, 0.1045, 0.5295], ["O", 0.8769, 0.3655, 0.9875], ["Hf", 0.3388, 0.0588, 0.7972], ["O", 0.9236, 0.2684, 0.716], ["O", 0.7944, 0.2797, 0.5824], ["O", 0.0652, 0.0608, 0.7073], ["O", 0.3382, 0.2713, 0.6062], ["Hf", 0.5196, 0.7648, 0.5287], ["Hf", 0.7041, 0.9176, 0.8224], ["O", 0.5465, 0.2958, 0.5447], ["N", 0.2194, 0.9076, 0.7672], ["O", 0.0805, 0.1702, 0.5842], ["Hf", 0.2103, 0.4698, 0.8888], ["O", 0.3771, 0.8744, 0.9848], ["N", 0.5458, 0.1611, 0.6687], ["O", 0.197, 0.4982, 0.9535], ["O", 0.236, 0.2086, 0.7792], ["Hf", 0.8628, 0.7188, 0.7419], ["O", 0.5543, 0.2251, 0.9566], ["Hf", 0.8226, 0.4004, 0.7558], ["N", 0.3733, 0.3925, 0.4727], ["Hf", 0.711, 0.8982, 0.6255], ["Hf", 0.203, 0.9275, 0.6975], ["O", 0.8143, 0.2172, 0.7957], ["Hf", 0.6103, 0.5979, 0.7931], ["Ta", 0.7889, 0.7055, 0.5521], ["O", 0.2183, 0.5022, 0.653], ["O", 0.387, 0.7897, 0.579], ["Ta", 0.6883, 0.2052, 0.5345], ["N", 0.055, 0.7863, 0.9342], ["N", 0.8148, 0.3092, 0.4868], ["O", 0.7193, 0.7526, 0.7872], ["O", 0.8754, 0.8792, 0.9852], ["N", 0.2278, 0.0371, 0.9494], ["N", 0.6842, 0.0283, 0.7565], ["N", 0.5725, 0.887, 0.6769], ["Hf", 0.9665, 0.2313, 0.8406], ["O", 0.1364, 0.7304, 0.5955], ["O", 0.5133, 0.7032, 0.7393], ["Ta", 0.1728, 0.3661, 0.6217], ["O", 0.1856, 0.4199, 0.7404], ["O", 0.0089, 0.0688, 0.4885], ["O", 0.6129, 0.596, 0.8625], ["O", 0.7432, 0.5645, 0.738], ["N", 0.826, 0.7921, 0.6744], ["O", 0.7536, 0.5364, 0.5621], ["Ta", 0.2438, 0.8745, 0.592], ["Ta", 0.3506, 0.3562, 0.7737], ["N", 0.6367, 0.772, 0.5861], ["N", 0.8266, 0.0899, 0.6623], ["O", 0.0576, 0.2256, 0.963], ["O", 0.0754, 0.7702, 0.6916], ["N", 0.0128, 0.1103, 0.7882], ["O", 0.6698, 0.1024, 0.8477], ["N", 0.5851, 0.3169, 0.8757], ["O", 0.2664, 0.4389, 0.8213], ["O", 0.8717, 0.8813, 0.4618], ["O", 0.7401, 0.052, 0.9527], ["O", 0.4419, 0.6998, 0.8175], ["Hf", 0.097, 0.2495, 0.7381], ["O", 0.8297, 0.2797, 0.8873], ["Ta", 0.4539, 0.3551, 0.9183], ["Ta", 0.35, 0.1622, 0.6594], ["Hf", 0.689, 0.1741, 0.9086], ["O", 0.0036, 0.4611, 0.5155], ["O", 0.5228, 0.5601, 0.6665], ["O", 0.1158, 0.8377, 0.8504], ["Ta", 0.3517, 0.7658, 0.7683], ["Hf", 0.2121, 0.8846, 0.9032], ["N", 0.4616, 0.2223, 0.7954], ["Hf", 0.3632, 0.3409, 0.5379], ["N", 0.3971, 0.3758, 0.983], ["N", 0.7006, 0.7438, 0.5001], ["O", 0.3888, 0.3132, 0.7074]]}, "definitions": "The barrier for holes is the channel's valence edge less the insulator's, and that for electrons is the insulator's conduction edge less the channel's. By our own rule, the glass's valence edge passes over one filled level for every 20 anions, which in oxides usually puts it 0.2 to 0.7 eV under the highest, and with nitrogen can put it further. Its conduction edge passes over up to as many empty levels that are spread over fewer than ten atoms.", "run_times": ["r²SCAN and HSE06 on the channel's crystal in our DFT code (8 atoms): 26 s on 16 vCPUs (Intel Xeon).", "melt, quench and vibrations of the glass with PET-MAD, 6 runs (102 atoms): 3,361 to 5,894 s each on 4 vCPUs (AMD EPYC).", "r²SCAN relaxation of the glass in our DFT code, 6 runs (102 atoms): 476 to 1,378 s each on 16 vCPUs (Intel Xeon).", "levels of the glass in our DFT code, once with HSE06 and twice with dielectric-dependent PBE0, 6 runs (102 atoms): 443 to 1,097 s each on 16 vCPUs (AMD EPYC, Intel Xeon).", "melt and quench of the insulator on the channel with PET-MAD, 10 runs (218 atoms): 842 to 1,650 s each on 16 vCPUs (AMD EPYC, Intel Xeon).", "r²SCAN relaxation of the stack in our DFT code, 10 runs (218 atoms): 162 to 438 s each on 16 vCPUs (AMD EPYC, Intel Xeon)."]}